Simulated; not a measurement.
{"formula": "Li2PaNpO6", "space_group": "R-3", "property": "magnetic ground state among collinear orders", "method": {"name": "r²SCAN", "program": "dft", "known_error": "On compounds of Ce, Yb and the actinides in our tests, it told rightly whether a magnet has a net moment or is an antiferromagnet in 29 of 41, and gave moments to 30 of 43 that have no magnetic order."}, "notes": ["The moments are spins alone, and a site's is that within a sphere whose radius is about 0.4 of its atom's shortest bond.", "The values with spin–orbit coupling rest on a further run, with no atom moved and the spins started along c. All the others leave it out. A small change in an actinide's spin doesn't show that the coupling matters little.", "Few compounds of Pa have been made, so a missing competing phase is likelier than usual.", "A partly filled 5f shell has several states in r²SCAN, and a calculation can end in one that is up to 0.1 eV per atom above the lowest, with another gap and another ranking of the magnetic orders.", "The moments on neptunium are the spins alone, without the orbital moment, which opposes the spin and is usually as large or larger. The real moments on neptunium, and their order, may be quite different, or they may vanish.", "r²SCAN puts the filled 5f levels of neptunium too high and the empty ones too low, so the real gap may be much wider than r²SCAN's, as it was by 1.5 to 2 eV in our tests of three dioxides.", "With spin–orbit coupling a gap in r²SCAN is usually too narrow, so it needn't be nearer the real one than the gap without."], "caution": "Some of these results are doubtful; see the notes after them.", "values": {"magnetic_order": "ferromagnetic", "kind_of_order_is_decided_in_this_method": false, "net_moment_μB_per_formula_unit": 2.0, "magnetisation_T": 0.18, "site_moments_μB": {"Np": 1.83, "O": -0.03}, "with_spin_orbit": {"sizes_of_spin_moments_μB": {"Np": 1.71}, "net_spin_moment_μB_per_formula_unit": 1.9}, "without_it_on_the_same_k_points": {"sizes_of_spin_moments_μB": {"Np": 1.83}, "net_spin_moment_μB_per_formula_unit": 2.0}, "list_of_orders": [{"order": "parallel spins", "energy_meV_per_magnetic_atom": 0}, {"order": "spins opposed in 2/3 of the Np–Np pairs at 5.40 Å and 1/3 at 5.99 Å", "energy_meV_per_magnetic_atom": 0.5}, {"order": "spins opposed in 2/3 of the Np–Np pairs at 5.40 Å and 2/3 at 5.99 Å", "energy_meV_per_magnetic_atom": 0.8}, {"order": "spins opposed in none of the Np–Np pairs at 5.40 Å and all at 5.99 Å", "energy_meV_per_magnetic_atom": 1.0}]}, "structure": {"cell": {"a": 5.399, "c": 15.35}, "sites": [["Li", "6c", 0, 0, 0.225], ["Pa", "3a", 0, 0, 0], ["Np", "3b", 0, 0, 0.5], ["O", "18f", 0.0032, 0.3555, 0.7534]], "relaxed_in": "r²SCAN", "starting_structure": "a calculated one from the Alexandria database"}, "ground_state": {"method": "r²SCAN", "program": "dft", "energy_above_hull_meV_per_atom": 68}, "notes_on_the_results": {"notes": ["By their coarse meshes of k-points, the list's energies can be several meV off.", "The magnetic order is undecided, since the lowest states are too close to rank with confidence. One of them has opposed spins and no net moment, and the values are for another.", "This is the lowest state found from five collinear starts. The list's distances and energies, per Np, are from rougher runs with fewer k-points, on the structure relaxed from parallel spins. With the full k-points, and relaxed only where that promised a gain, the best other state lies 0.4 meV per Np higher. The gap depends on the order: in r²SCAN and on the same k-points, another state, with opposed spins and no net moment, has a gap that is 0.12 eV wider. The list leaves out the state without moments, which lies at +679.", "A run with spin–orbit coupling can settle in several states, so it was started both afresh and from the saved density of a run without the coupling. The start from the density gives the values with the coupling, since it ended 166 meV per Np atom below the fresh start, which had a gap of 0.19 eV. These starts can't rule out a still lower state. Each run that read the density was on the DFT code, and its time includes a repeat of the run that saved it."]}}